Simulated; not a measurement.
{"formula": "InNb2O6", "space_group": "C2/m", "property": "surface energy and work function", "of": {"face": "(2 0 -3)", "terminations": ["2 O (out of InO4), with O at 0.76 Å beneath it as cut", "InO2 (out of InO4), with O at 0.75 Å beneath it as cut"]}, "method": {"name": "r²SCAN on a slab", "program": "dft", "known_error": "In our r²SCAN tests, work functions were 0.2 eV too low on average and up to 0.7 (37 faces of 16 crystals), and five elements' mean surface energies within 21% of measurement; compounds' are untested."}, "notes": ["The surface stress is rough: in our test on one face of a metal, it went from 0.8 to 1.9 N/m with the mesh and the thickness.", "The cut isn't flat, but goes round some atoms.", "The cut breaks 9.7 In–O (2.27 to 2.37 Å) and 3.9 Nb–O (2.22 Å) bonds per nm², for the two new faces together.", "The slab's two sides differ, so its energy and stress are their means, and any pair of numbers is in the order of the terminations.", "The slab is bare and stoichiometric. A learned potential (PET-OMat) chose its cut and starting positions, from which r²SCAN relaxed it, with its middle held. A reconstruction may have been missed, and no other thickness was tried."], "caution": "Some of these results are doubtful; see the notes after them.", "structure": {"cell": {"a": 10.023, "b": 3.811, "c": 7.116, "beta": 116.42}, "sites": [["In", "2a", 0, 0, 0], ["Nb", "4i", 0.179, 0, 0.6278], ["O", "4i", 0.0182, 0, 0.6926], ["O", "4i", 0.2962, 0, 0.4269], ["O", "4i", 0.3436, 0, 0.8873]], "relaxed_in": "r²SCAN", "starting_structure": "a calculated one from the Alexandria database", "slab": {"atoms": 45, "thickness_A": 11.9, "surface_cell": {"a": 3.81, "b": 13.61, "gamma": 98.1}}}, "values": {"mean_surface_energy_J_per_m2": 0.3, "work_function_eV": [5.59, 4.61], "mean_tensile_surface_stress_averaged_over_directions_N_per_m": 1.8, "outer_atoms_move_out_from_slab_middle_A": [{"O": {"least": -0.18, "greatest": 0.29}}, {"O": {"least": -0.12, "greatest": 0.02}, "In": 0.09}]}, "ground_state": {"method": "r²SCAN", "program": "dft", "energy_above_hull_meV_per_atom": 109, "magnetic_order": "none"}, "notes_on_the_results": {"notes": ["Relaxing moves In atoms by up to 1.1 Å, so the values are of a face that has rearranged, and may no longer end as it was cut.", "The atoms of so soft a crystal can stay where the learned potential left them, with forces under the limit, so the outer atoms' moves are unsure."]}, "run_times": {"this_property": ["The learned potential PET-OMat, first guess at the structure, which DFT may not use (9 atoms): 11 s on 4 vCPUs (Intel Xeon).", "The learned potential PET-OMat, screening and relaxations of candidate slabs, 4 runs (at most 112 atoms): from 82 s (1 face) to 5.2 min (13 faces) on 16 vCPUs (AMD EPYC), summing to 10 min.", "r²SCAN relaxation in a fixed cell, 3 runs (cell with vacuum): from 54 s (27 atoms, 40 k-points, 9 steps) to 88 s (45 atoms, 30 k-points, 10 steps) on 16 vCPUs, summing to 3.7 min.", "r²SCAN single point, 6 runs: from 29 s (9 atoms, 1,980 k-points) to 90 s (45 atoms, 60 k-points, cell with vacuum) on 16 vCPUs, summing to 5.0 min.", "r²SCAN single point with band energies (36 atoms, 90 k-points, bands at 24 k-points, cell with vacuum): 98 s on 16 vCPUs (Intel Xeon).", "Together these used 5.5 vCPU-hours.", "These runs were for 3 cuts of its faces together."]}}